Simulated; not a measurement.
{"formula": "K2GeF6", "space_group": "P-3m1", "property": "point defect", "of": {"defect": "Ba on K's site"}, "method": {"name": "r²SCAN supercell at one k-point, searched from several starting structures in PBEsol, relaxed in VASP, given its energies by single points in our DFT code, corrected for its size, and set against HSE06's band edges", "program": "VASP 6.6.1 for the supercells' structures, with our DFT code for their energies, our DFT code for the band edges and the permittivity, and pydefect 0.10.1 for the correction", "known_error": "Twenty donors' levels were 0.15 eV from measured ones on average, but the seven deeper than 0.1 eV were 0.4 off and the worst 1.4; formation energies were 0.5 eV off for Schottky and Frenkel pairs, nearly all in halides, and a like calculation of neutral oxygen vacancies was 0.8 eV off. All those tests but the oxygen vacancies' had VASP's energies for the supercells, and not our DFT code's. The cells weren't relaxed again in our DFT code, which would usually change the energies only slightly."}, "notes": ["Charges from +1 to −1 were calculated, in a supercell of 54 atoms whose images lie 9.7 Å apart. There, at one mean-value k-point, away from Γ, VASP relaxed eleven defect structures with PBEsol, and then, with r²SCAN, the best at each charge that the defect held. A relaxation stops, often at its first step in the second functional, once it is predicted to gain under 4 meV more in the first or 8 meV in the second, and that gain is counted. One that runs out of steps may have up to 50 meV left. The size correction (after Kumagai and Oba) uses a static permittivity of 5.7 to 7.5 by axis.", "The remaining notes are on the crystal's structure and ground state.", "The gap of a halide in r²SCAN is typically 25 to 35% too narrow, by our tests."], "caution": "Some of these results are doubtful; see the notes after them.", "values": {"host_band_gap_eV": 8.74, "stable_charges": null, "transition_levels": [{"charges": "+1/0", "above_valence_band_eV": null, "below_conduction_band_eV": null}, {"charges": "0/-1", "above_valence_band_eV": null, "below_conduction_band_eV": null}], "formation_energy_with_fermi_level_at_valence_band_top_eV": {"+1": -5.35, "0": null, "-1": 8.83}, "formation_energy_with_fermi_level_in_mid_gap_eV": -0.98, "growth_for_these_energies": {"favours_the_defect": "most", "chemical_potentials_from_elements_at_0_K_eV": {"Ba": -5.34, "K": -2.69}, "in_equilibrium_with": ["elemental Ge", "solid BaF₂ from the Materials Project", "solid BaGeF₆ from the Materials Project"]}, "unpaired_electrons": {"+1": 0, "0": 1, "-1": 0}}, "structure": {"cell": {"a": 5.61, "c": 4.614}, "sites": [["K", "2d", "1/3", "2/3", 0.2991], ["Ge", "1a", 0, 0, 0], ["F", "6i", 0.1539, 0.8461, 0.7805]], "relaxed_in": "r²SCAN", "starting_structure": "a measured one from the Crystallography Open Database"}, "ground_state": {"method": "r²SCAN", "program": "our DFT code", "energy_above_hull_meV_per_atom": 0, "magnetic_order": "none"}, "notes_on_the_results": {"notes": ["Aligned by the mean electrostatic potential, HSE06's valence-band top lies 1.13 eV below r²SCAN's, and its conduction-band bottom 0.37 eV above r²SCAN's, whose gap is 7.24 eV with the supercell's settings. Unless it is said below, a deep level stays put while those edges move, so its depth changes by that edge's shift.", "The formation energies and levels are from single points in our DFT code with r²SCAN, at the same k-point, on the structures that VASP relaxed: the perfect cell's and the defect's at charges of +1, 0 and −1, and also as the trapped electron distorts it. The elements' energies are our DFT code's too, as the chemical potentials are. The structures, the spins, the orbitals that decide which states count and the relaxation that follows a capture are VASP's. So are r²SCAN's own gap and band edges above.", "The charges' crossing (+1/−1) lies 7.09 eV above the valence-band top.", "At a charge of +1, it has 12 F at 2.75 to 2.91 Å, where K had 12 F at 2.82 to 2.96 Å. At a charge of −1, it has 12 F at 2.61 to 2.93 Å, where K had 12 F at 2.82 to 2.96 Å. At a charge of 0 the defect has the localised electron. 42% of its orbital is on one Ge, with 56% in all on six F nearby. The Ge's 6 bonds to F, of 1.81 to 1.83 Å, lengthen by between 0.11 and 0.23 Å.", "The following capture's numbers are only for information, and aren't settled, since the energy of one of its two charges isn't. At a charge of 0 the defect can capture a hole from the valence-band top, which frees 6.35 eV. The atoms then move, by 3.0 amu^½ Å in mass-weighted distance, and give 2.61 eV to phonons, so the emission peaks at 3.74 eV. Of that relaxation, 0.62 eV is the correction for the cell's size, mostly for the ions' polarisation beyond it. The motion and its forces are only those within the cell. By the forces that set off that motion, the phonons' mean energy is 54 meV, and so the Huang–Rhys factor is 49. That makes the band 0.88 eV wide at half its height in the cold, and 1.00 eV at 300 K. The two states' parabolas cross 1.3 eV up, which is the classical barrier to capture without light. Any error in HSE06's gap passes into these energies.", "At a charge of 0 the electron is loosely trapped. In our tests such ones came out up to 1.1 eV deeper than in HSE06, so that charge's energy and levels aren't settled.", "These numbers aren't settled, and are only for information. The charges that came out stable are +1, 0 and −1. With the Fermi level at the valence-band top, the formation energy came out at 1.00 eV at a charge of 0. A localised carrier's energy is from an orbital of the distorted cell without it, and moves with its band edge from r²SCAN to HSE06. Counted from the valence-band top, the runs put the level (+1/0) at 6.35 eV and the level (0/−1) at 7.83 eV.", "F₂ is taken as no richer than at 1000 K and 1 bar, and all else is at 0 K. With the Fermi level less than 5.35 eV above the valence-band top its energy is below zero, so it would form until it had pushed the Fermi level back.", "Only the nearest neighbours are listed, so longer bonds may be left out. HSE06 often makes so wide a gap too narrow, by a few tenths of an eV or, in the widest, by over 2 eV, so levels may lie further from one edge or both than is given, and one just inside the true gap may be missed. The edges' error also passes into the formation energies of charged states, and of those with a shallow or localised carrier."]}, "run_times": {"this_property": ["Our DFT code, r²SCAN single point (9 atoms, 80 k-points): 5 s on 4 vCPUs (AMD EPYC).", "Our DFT code, HSE06 single point with band energies (9 atoms, 48 k-points, bands at 2 k-points): 18 s on 16 vCPUs (AMD EPYC).", "Our DFT code, r²SCAN single point with band energies (9 atoms, 175 k-points, bands at 4 k-points): 7 s on 4 vCPUs (AMD EPYC).", "Our DFT code, r²SCAN DFPT Γ-point phonons, permittivity and Born charges with their ground state (9 atoms, 80 k-points, further k-points of its own for the field's response): 13 s on 16 vCPUs (AMD EPYC).", "pydefect, finite-size charge corrections, 15 runs: 2 to 3 s each on 4 vCPUs, summing to 36 s.", "Our DFT code, r²SCAN single point, 5 runs (54 atoms, 1 k-point): from 17 s to 30 s (spin-polarised) on 4 vCPUs (Intel Xeon), summing to 1.7 min.", "Our DFT code, r²SCAN single point with band energies (9 atoms, 175 k-points, bands at 16 k-points): 7 s on 4 vCPUs (Intel Xeon).", "Its runs, timed or not, include those on the perfect crystal, and any on an element, but not those behind its hull of competing phases."]}}